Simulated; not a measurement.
{"formula": "Cu2MoO4", "space_group": "Fddd", "property": "point defect", "of": {"defect": "S on O's site"}, "method": {"name": "r²SCAN supercell at one k-point, searched from several starting structures in PBEsol, corrected for its size, and set against HSE06's band edges", "program": "VASP 6.6.1, with our DFT code for the band edges and the permittivity, and pydefect 0.10.1 for the correction"}, "notes": ["Charges from +2 to −4 were calculated, in a supercell of 70 atoms whose images lie 9.9 Å apart. There, at one mean-value k-point, away from Γ, VASP relaxed 28 defect structures with PBEsol, and then, with r²SCAN, the best at each charge that the defect held. A relaxation stops, often at its first step in the second functional, once it is predicted to gain under 4 meV more in the first or 8 meV in the second, and that gain is counted. One that runs out of steps may have up to 50 meV left. The size correction (after Kumagai and Oba) uses a static permittivity of 7.4 to 9.7 by axis.", "An electron that might trap itself beside it wasn't sought. Only the nearest neighbours are listed, so longer bonds may be left out.", "The remaining notes are on the crystal's structure and ground state.", "r²SCAN binds monovalent Cu in oxides too weakly against divalent Cu and the metal, by about 0.1 eV for each Cu atom in our test against measurement. So it makes Cu₂O unstable against CuO and Cu, though the real one is stable.", "r²SCAN puts Cu's and Ag's filled d levels too high, so such a compound's gap is typically 0.8 to 1.5 eV too narrow, and can close."], "caution": "Some of these results are doubtful; see the notes after them.", "values": {"stable_charges": null, "transition_levels": null, "formation_energy_with_fermi_level_at_valence_band_top_eV": null, "formation_energy_with_fermi_level_in_mid_gap_eV": null}, "structure": {"origin_choice": 2, "cell": {"a": 8.917, "b": 9.26, "c": 9.949}, "sites": [["Cu", "16g", 0.125, 0.125, 0.4927], ["Mo", "8a", 0.125, 0.125, 0.125], ["O", "32h", -0.0133, 0.267, 0.4833]], "relaxed_in": "r²SCAN", "starting_structure": "a calculated one from the Open Quantum Materials Database"}, "ground_state": {"method": "r²SCAN", "program": "our DFT code", "energy_above_hull_meV_per_atom": 52, "magnetic_order": "none"}, "notes_on_the_results": {"notes": ["The band edges are HSE06's, by our DFT code, 2.5 eV apart. Aligned by the mean electrostatic potential, HSE06's valence-band top lies 0.66 eV below r²SCAN's, and its conduction-band bottom 0.26 eV above r²SCAN's, whose gap is 1.62 eV with the supercell's settings. Unless it is said below, a deep level stays put while those edges move, so its depth changes by that edge's shift.", "The defect's levels aren't settled, since at a charge of −3 and −4 the whole cell rearranged. Started from the same rearrangement, the perfect supercell gains nothing that matters in PBEsol, so the rearrangement is the defect's own, and reaches too far for this cell.", "The study goes on without counting those runs of the defect, so none of the numbers below is settled. That leaves no calculated state at a charge of −3, though one there may be stable. It may lie far lower, so any formation energy below may be far too high, and any charge beyond those that were calculated is a guess. As the Fermi level rises through the gap, the defect's charge goes from 0 to −1, then −2. (0/−1) lies 1.98 eV above the valence-band top and 0.56 eV below the conduction-band bottom. (−1/−2) lies 2.27 eV above the valence-band top and 0.27 eV below the conduction-band bottom.", "At a charge of 0, it has 2 Cu at 2.13 to 2.27 Å and 1 Mo at 2.24 Å, where O had 1 Mo at 1.78 Å and 1 Cu at 1.81 Å, and lies 0.5 Å off the site, and one Cu atom has moved 1.0 Å off its site. At a charge of −1, with one unpaired electron and 74% of the atoms' spin on one Mo, it has 2 Cu at 2.14 to 2.21 Å and 1 Mo at 2.30 Å, where O had 1 Mo at 1.78 Å and 1 Cu at 1.81 Å, and lies 0.6 Å off the site, and 2 Cu atoms have moved 0.9 to 1.0 Å off their sites. At a charge of −2, it has 2 Cu at 2.18 to 2.28 Å and 1 Mo at 2.23 Å, where O had 1 Mo at 1.78 Å and 1 Cu at 1.81 Å, and lies 0.5 Å off the site, and one Cu atom has moved 1.6 Å off its site.", "Formation energy, not settled: 1.48 eV with the Fermi level in mid-gap (1.48 eV at the valence-band top and 0.65 eV at the conduction-band bottom), under the conditions of growth that favour the defect most, with chemical potentials, counted from the elements at 0 K, of −0.99 eV for S and −1.58 eV for O, in equilibrium with elemental Cu, solid CuMoO₄ from the Materials Project, solid Mo₄O₁₁ from OQMD and solid CuSO₄ from the Materials Project. These energies put the crystal 52 meV per atom above its competing phases of other formulas, so it is taken as level with them, which narrows the chemical potentials' range or fixes them.", "At a charge of −1 the defect can capture a hole from the valence-band top, which frees 1.98 eV. Its luminescence isn't settled, since its levels aren't, so these numbers are only for information. The atoms then move, by 6.2 amu^½ Å in mass-weighted distance, and give 0.42 eV to phonons, so the emission peaks at 1.56 eV. Of that relaxation, 0.09 eV is the correction for the cell's size, mostly for the ions' polarisation beyond it. The motion and its forces are only those within the cell. By the forces that set off that motion, the phonons' mean energy is 54 meV, and so the Huang–Rhys factor is 7.8. That makes the band 0.35 eV wide at half its height in the cold, and 0.40 eV at 300 K. The two states' parabolas cross 1.5 eV up, which is the classical barrier to capture without light. Any error in HSE06's gap passes into these energies.", "At a charge of −3 and −4 at least one starting structure didn't settle, or rearranged the whole cell, and is left out. That near the conduction-band bottom, and at so high a charge, (−1/−2) may not lie in the gap at all, given the error of the correction for the cell's size.", "These further numbers aren't settled. States at a charge of −3 and −4 aren't counted, since the whole cell rearranged. If they are counted, then by r²SCAN's own states, at +1, 0, −1, −2, −3 and −4, (−2/−3) lies 0.26 eV below the conduction-band bottom, and the uncounted state at a charge of −4 misses being stable by 0.33 eV.", "The remaining notes are on the crystal's structure and ground state.", "The crystal's relaxation moved far from the starting structure."], "on_the_method": {"known_error": "This sort of defect wasn't checked systematically, but donors' levels deeper than 0.1 eV were 0.4 eV from measured ones on average, and anion vacancies' 0.6 eV; formation energies were 0.5 eV off for Schottky and Frenkel pairs, nearly all in halides, and a like calculation of neutral oxygen vacancies was 0.8 eV off."}}, "run_times": {"this_property": ["Our DFT code, r²SCAN single point (14 atoms, 4×4×4 k-mesh): 17 s on 4 vCPUs (Intel Xeon Platinum 8259CL).", "Our DFT code, HSE06 single point with band energies (14 atoms, 4×4×4 k-mesh, bands at 2 k-points): 68 s on 16 vCPUs (AMD EPYC).", "Our DFT code, r²SCAN single point with band energies (14 atoms, 5×5×5 k-mesh, bands at 4 k-points): 36 s on 4 vCPUs (AMD EPYC 7R43).", "Our DFT code, r²SCAN DFPT Γ-point phonons, permittivity and Born charges with their ground state (14 atoms, 75 k-points, further k-points of its own for the field's response): 2.5 min on 4 vCPUs (Intel Xeon 6975P-C).", "pydefect, finite-size charge corrections, 36 runs: 2 to 3 s each on 4 vCPUs, summing to 80 s.", "Its runs, timed or not, include those on the perfect crystal, and any on an element, but not those behind its hull of competing phases."]}}